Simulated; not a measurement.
{"property": "capture of carriers at a defect's level", "host": "Hf₀.₅Zr₀.₅O₂ in hafnia's polar orthorhombic form, with Hf and Zr in alternate (001) planes", "formula": "HfZrO4", "space_group": "Pc", "defect": "C on a site of O next to W on a site of Hf", "symbol": "C_O–W_Hf", "level": "(+1/0)", "lies_on": "site 2 of O's 4 kinds (2 Hf and 1 Zr at a mean 2.11 Å in the crystal)", "series": ["Capture at the levels of C_O–W_Hf in Hf₀.₅Zr₀.₅O₂ in hafnia's polar orthorhombic form, with Hf and Zr in alternate (001) planes", "Capture at the (+1/0) level of C_O in Hf₀.₅Zr₀.₅O₂ in hafnia's polar orthorhombic form, with Hf and Zr in alternate (001) planes, alone and with a neighbouring defect", "Capture at the (+1/0) level of W_Hf in Hf₀.₅Zr₀.₅O₂ in hafnia's polar orthorhombic form, with Hf and Zr in alternate (001) planes, alone and with a neighbouring defect"], "method": "Every value is calculated by DFT, and not measured, in our plane-wave PAW DFT code. Each is under its method's name: the screened hybrid HSE06; DD-r²SCAN, which is r²SCAN with a share of 1/ε∞ = 0.205 of unscreened exact exchange; the middle-range hybrid HISS; or plain r²SCAN, whose gap is too narrow. The cell has 144 sites, on r²SCAN's lattice, with one mean-value k-point and smooth cutoffs centred on 510 eV (HSE06 and HISS) and 540 eV (DD-r²SCAN and r²SCAN). Each charge's start came from a search of many sites, shapes and spins in r²SCAN and HSE06, on an earlier build. HSE06 relaxed those starts. To find two states that a downhill path joins, one charge's structure is then given the other charge and relaxed. Each method relaxed both states at those spins, and followed each along the line through the minima, with closed shells kept unpolarised. Lower electronic states were searched for at both minima's structures, and not at the other points. The points take a looser SCF tolerance than the default, which moved a test's energy by under 0.2 meV. Where the carrier leaves its orbital on the defect, the difference of the two curves is extended as a straight line. Levels have Kumagai and Oba's correction (Phys. Rev. B 89, 195205), and count from that method's own band edges. The ions beyond the cell are added, as a second vibration that a point charge displaces, to the relaxation energies, Huang–Rhys factors, light, barriers and cross-sections. Cross-sections follow Alkauskas, Yan and Van de Walle (Phys. Rev. B 90, 075202), on each method's anharmonic curves. All take HSE06's electron–phonon coupling with the bands within 26 meV of the edge, uncorrected for the cell's charge, and a point charge's Sommerfeld factor at HSE06's harmonic mean mass. That analysis is by our own code. There is no spin–orbit coupling, dispersion term, vibrational entropy or narrowing of the gap by vibrations.", "lab_check": {"result": "This kind missed most of the marks that were set before it was compared with measurements. Only its levels passed. The figures are HSE06's, mostly for Si, Ge and GaN, and no gate oxide or silicon nitride was checked.", "levels": "Passed in HSE06 and DD-r²SCAN, and missed in the other two. 55 of 57 were found, and missed by 0.13 eV on average (10% of the gap), and by up to 0.67. DD-r²SCAN's missed by 0.13, HISS's by 0.18 and r²SCAN's by 0.28. Differences within a host missed by 0.14 eV, which is 90% of their mean size, though those over 0.2 eV had the right sign in 93% of pairs. The only three in oxides (Ga₂O₃ and ZnO) were all about 0.4 eV too shallow (34 to 71% of their depth). HSE06's gaps of GaN and AlN are 8% too narrow, and the other hybrids' 5 to 16% too wide. Oxides' gaps may be further off.", "relaxation_energies": "Missed. 20 were too large by 0.17 eV on average (53% of the measured mean), as an offset and not a factor, and the other hybrids' were larger still. In GaN about 0.07 eV of that comes from how the measured ones are defined. Changes within a host were good to 28%, and those over 0.1 eV had the right sign in 96% of pairs. Ten phonon energies were 37% too low, largely as they leave out the ions beyond the cell.", "light": "Missed. All 16 energies were too low, by 0.45 eV on average (17%; DD-r²SCAN's missed by 12% and HISS's by 11%) and by up to 1.3 in ZnO, though changes over 0.2 eV within a host all had the right sign. Ten widths in GaN were within 11% on average, but their order was unreliable.", "cross_sections": "Missed badly. 30 of 44 got a value. The 16 that release under three times their relaxation energy were off by a median factor of 10, and by up to 10⁵. The other 14 were off by a median factor of about 6,000, and by up to 10¹⁰ or more, nearly all too low, as were all 7 at attractive centres.", "barriers": "Missed. The cross-sections' own had a value for only 11, which missed by 0.02 eV on average, or as much as their size. Of the 16 classical barriers on the curves, 8 were under 0.1 eV, and the rest were 0.12 to 2.3 eV. So a high barrier or a small cross-section here doesn't show that the real capture is slow."}, "known_error": "A random sample, of 69 levels of 25 defects, was repeated in HSE06 in a cell about twice as large, at one k-point. In gaps over 2 eV the levels moved by 0.3% of the gap on average, the relaxation energies by 1.5% of their mean and the barriers by 5% of theirs. In narrower gaps those were 1.3%, 7% and 27%, the last mostly in a few cases. Cross-sections typically moved under twofold, but at worst by over 10⁵ (in Ge). By the later, fuller set of those repeats, about one in nine distances between the minima, and one in seven Huang–Rhys factors, moved by 10% or more. Searching 26 crossings in all coordinates changed their barriers by about 20% of their mean, and lowered 5 by over 0.1 eV. In a small cell, VASP's HSE06 repeated 172 sums of the two relaxation energies to 0.3% of their mean in the wider gaps, and to 0.5% in the narrower. In one more it ended in another electronic state, and was 55% higher. A barrier that rests on an extended curve is rough. Searching 61 defects again, with three times the random moves, found a lower state at 7 of their 183 stable charges (4%).", "definitions": "Q is the mass-weighted distance along the straight line from the higher charge's minimum (x = 0) to the lower's (x = 1). A charge's relaxation energy is its energy at the other's structure above its own minimum. Its phonon energy is from the cell's curvature along Q about that minimum, and its Huang–Rhys factor counts the phonons in its relaxation. A barrier on the curves is the least classical energy at which the two states meet, with the carrier at its band's edge. Tunnelling or a crossing off the line can make a real activation energy far lower, and a repulsive centre's field adds to it. Marcus's is (released − λ)²/4λ, for the mean relaxation energy λ, where the two are within twofold. A capture is inverted if it releases more than the final charge's relaxation energy. Light's energies are vertical ones, between the level and that band's edge. They're given where they lie in the gap and both charges keep the carrier on the defect, and don't show that it glows. A width is at half height, for a Gaussian. It takes one vibration along the line for all those in the cell, and so is narrower than they would give wherever soft and stiff ones both take part. A cross-section is for direct capture by many phonons alone, into one final structure, and is the coefficient over √(3kT/m), with the density-of-states mass. It leaves out capture through excited or hydrogen-like states, other vibrations, Auger capture and light, so a real one can be far larger. The carrier is taken to be in its band, though many oxides trap holes by themselves. A host's atom between the sites, with an empty site beside it, has sometimes just swung aside by about 1 Å, with its bonds whole. A small v is a vacancy.", "notes_with_values_in_HSE06_unless_they_name_another_method": ["In this host HSE06 traps a hole with no defect, about 0.35 eV from its band's edge. So a defect binds one only by as much as its level is deeper than that.", "Some of these results are doubtful; see the notes after them."], "band_gap_eV": {"HSE06": 5.62, "DD-r²SCAN": 6.33, "HISS": 6.49, "r²SCAN": 4.47}, "level_above_valence_band_eV": {"HSE06": 2.12, "DD-r²SCAN": 2.49, "HISS": 2.68, "r²SCAN": 1.45}, "distance_between_the_minima_u½Å": {"HSE06": 2.3, "DD-r²SCAN": 2.32, "HISS": 2.32, "r²SCAN": 2.25}, "longest_move_of_an_atom_Å": {"HSE06": 0.13, "DD-r²SCAN": 0.14, "HISS": 0.14, "r²SCAN": 0.13}, "part_of_each_relaxation_energy_from_ions_beyond_the_cell_eV": 0.29, "states": [{"charge": 1, "net_spin_μB": 1, "structure_in_HSE06": "One C lies on a 3-fold site of O, with 1 W at 1.85 Å, 1 Hf at 2.36 Å, 1 Zr at 2.36 Å and 9 O at 2.59 to 3.02 Å. One W lies on a 7-fold site of Hf, with 1 C at 1.85 Å and 6 O at 1.99 to 2.27 Å. Those two atoms are 1.85 Å apart. Only an atom's twelve nearest neighbours are counted, and others may be as near as the last.", "relaxation_energy_eV": {"HSE06": 1.0, "DD-r²SCAN": 1.03, "HISS": 1.1, "r²SCAN": 0.92}, "phonon_energy_meV": {"HSE06": 34, "DD-r²SCAN": 34, "HISS": 36, "r²SCAN": 33}, "Huang_Rhys_factor": {"HSE06": 25.0, "DD-r²SCAN": 25.0, "HISS": 26.0, "r²SCAN": 23.0}}, {"charge": 0, "net_spin_μB": 0, "structure_in_HSE06": "One C lies on a 3-fold site of O, with 1 W at 1.77 Å, 1 Hf at 2.29 Å, 1 Zr at 2.31 Å and 8 O at 2.69 to 2.94 Å. One W lies on a 7-fold site of Hf, with 1 C at 1.77 Å and 6 O at 2.02 to 2.44 Å. Those two atoms are 1.77 Å apart.", "relaxation_energy_eV": {"HSE06": 1.04, "DD-r²SCAN": 1.08, "HISS": 1.13, "r²SCAN": 0.97}, "phonon_energy_meV": {"HSE06": 35, "DD-r²SCAN": 35, "HISS": 36, "r²SCAN": 34}, "Huang_Rhys_factor": {"HSE06": 25.0, "DD-r²SCAN": 26.0, "HISS": 27.0, "r²SCAN": 24.0}}], "electron_capture": {"reaction": "C_O–W_Hf(+1) + e⁻ → C_O–W_Hf(0)", "centre": "attractive", "energy_released_eV": {"HSE06": 3.5, "DD-r²SCAN": 3.84, "HISS": 3.81, "r²SCAN": 3.02}, "Marcus's_barrier_eV": {"HSE06": 1.5, "DD-r²SCAN": 1.83, "HISS": 1.63, "r²SCAN": 1.14}, "emitted_light_eV": {"HSE06": 2.46, "DD-r²SCAN": 2.76, "HISS": 2.68, "r²SCAN": 2.05}, "its_width_at_0_K_eV": {"HSE06": 0.53, "DD-r²SCAN": 0.54, "HISS": 0.55, "r²SCAN": 0.51}, "absorbed_light_that_frees_the_carrier_eV": {"HSE06": 4.51, "DD-r²SCAN": 4.87, "HISS": 4.91, "r²SCAN": 3.93}, "doubts_on_the_cross_section": "In HSE06 the capture releases over three times its relaxation energy, where one vibration gives far too little, and other routes usually take over. An attractive centre often captures much faster through its hydrogen-like states.", "direct_multiphonon_cross_section_at_300_K_cm²": {"HSE06": "under 1e-24", "DD-r²SCAN": "under 1e-24", "HISS": "under 1e-24", "r²SCAN": 2.6e-24}, "in_HSE06": {"coupling_eV_per_u½Å": 0.007, "coupling_taken_at": "C_O–W_Hf(0)", "Sommerfeld_factor_at_300_K": 9.2}}, "hole_capture": {"reaction": "C_O–W_Hf(0) + h⁺ → C_O–W_Hf(+1)", "centre": "neutral", "energy_released_eV": {"HSE06": 2.12, "DD-r²SCAN": 2.49, "HISS": 2.68, "r²SCAN": 1.45}, "barrier_on_the_curves_eV": {"r²SCAN": 0.09}, "Marcus's_barrier_eV": {"HSE06": 0.29, "DD-r²SCAN": 0.49, "HISS": 0.55, "r²SCAN": 0.07}, "emitted_light_eV": {"HSE06": 1.11, "DD-r²SCAN": 1.46, "HISS": 1.59, "r²SCAN": 0.53}, "its_width_at_0_K_eV": {"HSE06": 0.51, "DD-r²SCAN": 0.52, "HISS": 0.53}, "absorbed_light_that_frees_the_carrier_eV": {"HSE06": 3.16, "DD-r²SCAN": 3.57, "HISS": 3.82, "r²SCAN": 2.42}, "direct_multiphonon_cross_section_at_300_K_cm²": {"HSE06": 4.8e-18, "DD-r²SCAN": 5.2e-20, "HISS": 1.5e-20, "r²SCAN": 1.2e-15}, "its_range_among_the_hybrids_in_decades": 2.5, "in_HSE06": {"coupling_eV_per_u½Å": 0.022, "coupling_taken_at": "C_O–W_Hf(+1)", "Sommerfeld_factor_at_300_K": 1.0, "coefficient_at_300_K_cm³_per_s": 3.6e-11, "cross_section_cm²": {"150 K": 1.7e-18, "450 K": 1.5e-17}, "its_activation_energy_near_300_K_eV": 0.06}}, "agreement_between_methods": {"the_level_lies": {"in the gap's lower half": "HSE06, DD-r²SCAN, HISS and r²SCAN"}, "the_lower_barrier_on_the_curves_is": {"the hole's": "HSE06, DD-r²SCAN, HISS and r²SCAN"}, "the_electron's_capture_is": {"inverted": "HSE06, DD-r²SCAN, HISS and r²SCAN"}, "the_hole's_capture_is": {"inverted": "HSE06, DD-r²SCAN, HISS and r²SCAN"}, "range_of_λ_among_the_hybrids_as_percent_of_its_mean": 9}, "atoms_in_HSE06": {"orbital_that_takes_the_carrier": "By Löwdin's projections at x = 0.5 and one k-point, which can make like atoms differ, it has 36% on C1 (mostly p), 31% on W1 (mostly d) and 6% on O4 (mostly p), and 1% on the half of the atoms that is furthest from the defect.", "bonds_and_near_distances_that_change_most_Å_from_+1_to_0": ["O6–W1 2.274 → 2.442", "O5–W1 2.184 → 2.317", "C1–W1 1.854 → 1.768", "Zr2–O5 2.300 → 2.226", "Zr3–O1 2.400 → 2.329", "Hf1–C1 2.359 → 2.292"], "columns": "atom | place at x = 0, in Å from the defect's middle | move to x = 1, in Å | moments at x = 0 and 1, in μB | Bader charges likewise", "nearest_atoms": ["C1 | -0.41 0.76 -0.35 | -0.03 0.03 0.00 | 0.41 0.00 | -1.11 -1.31", "W1 | 0.41 -0.76 0.35 | -0.04 0.13 -0.02 | 0.25 0.00 | 2.79 2.55", "O1 | -0.86 -1.68 1.56 | -0.04 0.04 0.00 | 0.01 0.00 | -1.32 -1.34", "O2 | 1.36 -1.99 -0.90 | -0.01 0.04 -0.01 | 0.01 0.00 | -1.31 -1.34", "O3 | 0.88 0.21 2.05 | 0.01 -0.01 0.04 | 0.03 0.00 | -1.30 -1.32", "O4 | 2.13 0.21 -0.26 | 0.05 0.01 -0.03 | 0.06 0.00 | -1.31 -1.33", "O5 | -1.15 -1.68 -0.87 | -0.06 -0.10 -0.04 | 0.07 0.00 | -1.32 -1.34", "O6 | 1.71 -2.11 1.62 | 0.01 -0.05 0.04 | 0.01 0.00 | -1.36 -1.36", "Hf1 | -2.27 2.03 0.36 | 0.01 -0.02 -0.01 | 0.01 0.00 | 2.73 2.72", "Zr1 | 0.09 2.01 -2.29 | -0.01 -0.02 0.03 | 0.01 0.00 | 2.68 2.67", "O7 | -3.08 0.32 -0.40 | -0.05 0.00 0.00 | 0.02 0.00 | -1.36 -1.37", "O8 | -1.18 3.31 -0.94 | 0.00 0.02 0.00 | 0.00 0.00 | -1.39 -1.39", "Zr2 | 0.07 -3.10 -2.21 | 0.00 0.01 0.03 | 0.00 0.00 | 2.74 2.74", "Zr3 | -2.57 -0.67 2.91 | 0.01 -0.02 -0.02 | 0.00 0.00 | 2.74 2.74"]}, "curves_in_HSE06": {"columns": "x | Q in u½Å | the cell's energy in eV above its own minimum, of C_O–W_Hf(+1) | of C_O–W_Hf(0). Brackets mark a point that the curve leaves out, as one charge's electrons are changing their state there or before it, and a dash one that wasn't obtained.", "points": ["-1.89 | -4.36 | 2.601 | 5.943", "-1.39 | -3.20 | 1.400 | 4.165", "-0.91 | -2.10 | 0.600 | 2.709", "-0.44 | -1.02 | 0.140 | 1.560", "0.00 | 0.00 | 0.000 | 0.759", "0.25 | 0.58 | 0.045 | 0.429", "0.50 | 1.15 | 0.180 | 0.191", "0.75 | 1.73 | 0.405 | 0.048", "1.00 | 2.30 | 0.718 | 0.000", "1.43 | 3.29 | 1.452 | 0.142", "1.88 | 4.33 | 2.480 | 0.602", "2.34 | 5.38 | (3.543) | 1.403", "2.81 | 6.49 | – | 2.603"]}, "host_crystal": {"primitive_cell_Å": ["0.0000 5.0511 0.0000", "-0.0077 0.0000 5.0781", "5.2654 0.0000 -0.0080"], "supercell_matrix": [[-2, 1, -1], [1, -2, -1], [-1, -2, 1]], "nearest_image_Å": 12.5, "means_over_directions_in_r²SCAN": {"optical_permittivity": 4.88, "static_permittivity": 23.6, "mean_longitudinal_optical_phonon_meV": 83}, "masses_of_one_band_and_valley_in_HSE06": {"electron": {"density_of_states": 1.8, "harmonic_mean": 1.8}, "hole": {"density_of_states": 2.5, "harmonic_mean": 1.7}}}, "notes_on_the_results": {"notes_with_values_in_HSE06_unless_they_name_another_method": ["C_O–W_Hf(+1) is never the lowest charge (a negative U), by at least 0.40 eV: +6 and 0 are equal at 2.52 eV from the valence band's edge, though their lowest states and its own aren't all on one kind of site."]}, "run_times": ["HSE06 relaxation and search for lower electronic states in our DFT code, 3 runs (144 atoms): 33 to 39 s each on one H100.", "HSE06 in our DFT code: both charges' relaxations, the points of both curves, and the searches for lower electronic states (144 atoms): 269 s on one H100.", "HSE06 relaxation of the perfect supercell, and band edges in the primitive cell, in our DFT code (144 atoms): 24 s on one H200.", "HSE06 electron–phonon couplings with the band edges in our DFT code (144 atoms): 5,381 s on 32 vCPUs (AMD EPYC 9755).", "DD-r²SCAN in our DFT code: both charges' relaxations, the points of both curves, and the searches for lower electronic states (144 atoms): 304 s on one H100.", "DD-r²SCAN relaxation of the perfect supercell, and band edges in the primitive cell, in our DFT code (144 atoms): 24 s on one H200.", "HISS in our DFT code: both charges' relaxations, the points of both curves, and the searches for lower electronic states (144 atoms): 416 s on one H100.", "HISS relaxation of the perfect supercell, and band edges in the primitive cell, in our DFT code (144 atoms): 34 s on one H200.", "r²SCAN in our DFT code: both charges' relaxations, the points of both curves, and the searches for lower electronic states (144 atoms): 1,271 s on 32 vCPUs (Intel Xeon 6975P-C).", "r²SCAN relaxation of the perfect supercell, and band edges in the primitive cell, in our DFT code (144 atoms): 17 s on 32 vCPUs (AMD EPYC)."]}